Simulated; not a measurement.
{"formula": "Na3Ce2HfS6", "space_group": "C2/m", "property": "band gap", "method": {"name": "HSE06, without phonons or spin–orbit coupling", "program": "dft", "known_error": "In our tests HSE06 left no gap in two magnets that are measured to have one of about 1 eV or more."}, "notes": ["The calculation keeps the crystal's symmetry, so it could miss a gap that needs orbitals or charges to order, or atoms to pair.", "The remaining notes are on the crystal's structure and ground state.", "r²SCAN leaves the 4f electron of trivalent Ce at the Fermi level, which can make an insulator a metal. A partly filled 4f shell has several states in r²SCAN, and a calculation can end in one that is up to 0.1 eV per atom above the lowest.", "r²SCAN can give a metal moments that are too large, or that the real one lacks, and can choose the wrong order."], "caution": "The crystal's structure or ground state is in some doubt; see the notes after the results.", "values": {"band_gap_eV": 0.0}, "structure": {"cell": {"a": 6.924, "b": 11.996, "c": 7.043, "beta": 109.31}, "sites": [["Na", "2a", 0, 0, 0], ["Na", "4g", 0, 0.3327, 0], ["Ce", "4h", 0, 0.167, 0.5], ["Hf", "2d", 0, 0.5, 0.5], ["S", "4i", 0.2712, 0, 0.7278], ["S", "8j", 0.2306, 0.3474, 0.732]], "relaxed_in": "r²SCAN", "starting_structure": "a calculated one from the Alexandria database"}, "ground_state": {"method": "r²SCAN", "program": "dft", "energy_above_hull_meV_per_atom": 50, "band_gap_eV": 0.0, "band_gap_with_spin_orbit_eV": 0.0, "magnetic_order": "antiferromagnetic", "kind_of_order_is_decided_in_this_method": false}, "notes_on_the_results": {"notes": ["The remaining notes are on the crystal's structure and ground state.", "The magnetic order is undecided, since the states that were compared may fill their orbitals differently."]}, "run_times": {"this_property": ["HSE06 single point with band energies, 2 runs (24 atoms, 24 k-points, bands at 8 k-points, spin-polarised): 40 to 85 min each on 32 vCPUs (Intel Xeon).", "PBEsol+U single point, with its SCF unconverged, 2 runs (24 atoms, 8 k-points, spin-polarised): 5.7 to 20 min each on 4 vCPUs (Intel Xeon).", "PBEsol+U single point (24 atoms, 8 k-points, spin-polarised): 7.8 min on 16 vCPUs (Intel Xeon).", "PBEsol+U single point (24 atoms, 8 k-points, spin-polarised): 97 s on 4 vCPUs (Intel Xeon).", "PBEsol+U search for the lowest filling of the orbitals (24 atoms, 8 k-points, spin-polarised, light settings): 3.4 min on 4 vCPUs (Intel Xeon).", "Together these used 71 vCPU-hours."]}}